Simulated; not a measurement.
{"formula": "Sc4MoAl3", "space_group": "I4/mmm", "property": "electric field gradients and quadrupole couplings", "method": {"name": "r²SCAN", "program": "dft", "known_error": "In our tests on 74 crystals, 83 quadrupole couplings of various elements lay typically 10% from the measured ones, and within 25% four times in five, though small ones can be far off."}, "notes": ["The gradients are for atoms at rest. Vzz is the tensor's principal value of largest size. A coupling is the size of eQVzz/h, for the isotope's tabulated quadrupole moment Q (Stone, IAEA, INDC(NDS)-0833, 2021). A site's number counts its element's sites in the structure's order."], "caution": "Some of these results are doubtful; see the notes after them.", "structure": {"cell": {"a": 4.766, "c": 13.441}, "sites": [["Sc", "8g", 0, 0.5, 0.1202], ["Mo", "2a", 0, 0, 0], ["Al", "2b", 0, 0, 0.5], ["Al", "4e", 0, 0, 0.2438]], "relaxed_in": "r²SCAN", "starting_structure": "a calculated one from the Alexandria database"}, "values": {"sites": {"Sc": {"Vzz_1e21_V_per_m2": 1.79, "asymmetry": 0.97, "isotope": "45Sc", "quadrupole_coupling_size_MHz": 9.51, "highest_NQR_line_MHz": 1.83}, "Mo": {"Vzz_1e21_V_per_m2": -1.95, "asymmetry": 0.0, "isotope": "95Mo", "quadrupole_coupling_size_MHz": 1.04, "highest_NQR_line_MHz": 0.311}, "Al1": {"Vzz_1e21_V_per_m2": 1.8, "asymmetry": 0.0, "Vzz_axis": "along c", "isotope": "27Al", "quadrupole_coupling_size_MHz": 6.38, "highest_NQR_line_MHz": 1.91}, "Al2": {"Vzz_1e21_V_per_m2": -0.96, "asymmetry": 0.0, "Vzz_axis": "along c", "isotope": "27Al", "quadrupole_coupling_size_MHz": 3.39, "highest_NQR_line_MHz": 1.02}}}, "ground_state": {"method": "r²SCAN", "program": "dft", "energy_above_hull_meV_per_atom": 20, "magnetic_order": "none"}, "notes_on_the_results": {"notes": ["By Löwdin's projections, Al1's p orbital along the axis of Vzz holds 0.79 electrons, and the two across it 0.93 each on average; Al2's p orbital along the axis of Vzz holds 0.91 electrons, and the two across it 0.83 each on average. These counts move charge from anions to cations, so they compare only between sites with like neighbours, and to about 0.03 electron. In our tests an imbalance of under 0.2 electron followed the gradient poorly.", "At Sc and Mo, a coarser mesh of k-points may change the gradient by up to a quarter, or by 0.04 × 10²¹ V/m² where it is small.", "Where the asymmetry is near 1, Vzz's sign and axis say little."]}, "run_times": {"this_property": ["r²SCAN single point with electric field gradients (8 atoms, 2,700 k-points): 8 s on 16 vCPUs (AMD EPYC).", "r²SCAN single point with electric field gradients (8 atoms, 1,200 k-points): 13 s on 4 vCPUs (AMD EPYC).", "r²SCAN single point (8 atoms, 576 k-points): 12 s on 4 vCPUs (AMD EPYC).", "Together these used 3.8 vCPU-minutes."]}}